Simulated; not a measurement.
{"material": "P4₂/mnm IrO₂(100) on Fd-3m LaRu₂(110)", "family": "joints between two conductors", "design": {"substrate": "LaRu2", "film": "IrO2", "fit": 1}, "method": "One abrupt interface between two stoichiometric slabs in vacuum, at 0 K, with the film strained to the substrate. Indices are on the axes of each space group's standard setting. Each crystal was relaxed beforehand in r²SCAN+rVV10 in VASP. The learned potential PET-MAD ranked its faces and endings, and with D3 chose the arrangement, and but for magnetic metals and some other magnets set the film's thinning and inner displacements and each slab's far face, which DFT holds as they are. r²SCAN+rVV10 in our DFT code (PAW, 480 eV, dipole correction) relaxed up to 6 Å on each side of the interface, and the same atoms of each slab alone, for up to three pairs of endings. The values are those of the pair with the highest work of separation less the cost of its two cuts, which is the potential's less what the bare slabs gain in DFT.", "check_against_measurements": {"summary": "The works were compared with published values for 30 pairs. The 6 pairs of solid elements, whose values rest on estimated surface energies, were 0.27 J/m² off (root mean square), but the 24 of a metal on a carbide, nitride or boride, mostly measured as liquid drops and then raised by 28% (the median by which the solid metals' calculated surface energies exceed their liquids' measured surface tensions), were 1.3 J/m² too high on average, and their differences hardly beat predicting none (1.15 against 1.26 J/m²). The work functions of 41 faces, nearly all of elements, were 0.31 eV off, and 0.11 eV too low on average. Works between other compounds, and the distance, are unchecked. About a fifth of the library was added after this comparison: most of its magnets, ordered alloys and semimetals, every crystal of over 24 atoms, and those with Pr, Nd or a noble gas.", "properties": {"work of separation": {"bar": "missed, with an error in a change of 1.18 J/m², against a bar of 0.45 and 1.44 for predicting no change", "least_change_taken_as_resolved": "1.45 J/m²"}, "contact potential": {"bar": "missed, with an error in a change of 0.41 eV, against a bar of 0.30 and 0.82 for predicting no change", "least_change_taken_as_resolved": "0.45 eV"}}}, "warnings": ["Nothing tests how far the two crystals would react in time, or whether this interface could be grown. Other faces, endings or oxygen contents can give very different values."], "caution": "Some of these results are doubtful; see the notes after them.", "substrate": {"formula": "LaRu2", "space_group": "Fd-3m", "lattice_lengths_A": [7.657, 7.657, 7.657], "face": "(110)", "cells_in_the_ending": 1, "outer_planes_before_relaxing": "La₂Ru₂, Ru₂ at 1.4 Å, La₂Ru₂ at 2.7 Å", "on_the_relaxed_bare_face": "each element's outermost atom lies at a depth of 0.0 Å for La and 0.6 Å for Ru", "bare_work_function_eV": 2.74}, "film": {"formula": "IrO2", "space_group": "P4_2/mnm", "lattice_lengths_A": [4.47, 4.47, 3.159], "face": "(100)", "cells_in_the_ending": 1, "outer_planes_before_relaxing": "O, Ir at 0.9 Å, O at 1.7 Å, O at 2.2 Å", "on_the_relaxed_bare_face": "each element's outermost atom lies at a depth of 0.0 Å for O and 0.9 Å for Ir", "note": "The lattice lengths are the unstrained crystal's, and the bare levels the strained film's.", "bare_work_function_eV": 6.11}, "fit": "3 cells of IrO₂(100) on 1 of LaRu₂(110), with [01-1] along [1-10], in 41.5 Å² and 84 atoms; the film is strained by −1.0% and −1.1% in the plane and +1.5% along its normal", "values": {"work_of_separation_J_per_m2": 4.11, "shortest_distance_across_A": 1.95, "contact_potential_eV": 3.38}, "standard_errors": {}, "definitions": {"work_of_separation_J_per_m2": "The energy to part the interface into two relaxed slabs, with the film still strained.", "shortest_distance_across_A": "The shortest distance between an atom of the substrate and one of the film.", "contact_potential_eV": "The film's work function less the substrate's, on the bare faces that join."}, "search": ["the learned potential PET-MAD, with D3's dispersion, relaxed 32 placings of 3 pairs of endings, and has a work of separation of 4.17 J/m² for this one", "LaRu₂ ends, before relaxing and in one cell of its face, in La₂Ru₂, Ru₂ at 1.4 Å, La₂Ru₂ at 2.7 Å", "IrO₂ ends, before relaxing and in one cell of its face, in O, Ir at 0.9 Å, O at 1.7 Å, O at 2.2 Å"], "other_endings": ["in the same DFT with LaRu₂ ending in Ru₂, La₂Ru₂ at 1.4 Å, Ru₂ at 2.7 Å, which ranks 0.19 J/m² behind: contact potential +2.39 eV and work of separation 3.89 J/m², with a bare work function of 3.72 eV for LaRu₂ and O–Ru nearest across (its joined cell's furthest atom, of Ru, moved 0.75 Å)", "in the same DFT with LaRu₂ ending in Ru, La₂Ru₂ at 1.4 Å, Ru₂ at 2.7 Å (the cut goes through a plane of Ru₂, and leaves it partly filled, with Ru), which ranks 0.35 J/m² behind: contact potential +2.82 eV and work of separation 3.71 J/m², with a bare work function of 3.30 eV for LaRu₂ and O–Ru nearest across (its joined cell's furthest atom, of Ru, moved 1.06 Å)"], "bonding": "shortest distance across 1.95 Å (O–Ru, the film's atom first); contacts within 1.17 times their covalent radii and 0.7 Å of both atoms' shortest: O–Ru 4.8 per nm² at 1.95–2.02 Å, O–La 14.5 per nm² at 2.23–2.98 Å, Ir–Ru 2.4 per nm² at 2.70 Å, Ir–La 4.8 per nm² at 2.95–2.97 Å", "structure": {"cell_A": [[5.415, 0.0, 0.0], [0.0, 7.657, 0.0], [0.0, 0.0, 40.32]], "symbols": "Ru Ru La La Ru Ru Ru Ru La La Ru Ru Ru Ru La La Ru Ru Ru Ru La La Ru Ru Ru Ru La La Ru Ru O Ir O O Ir O O Ir O O Ir O O Ir O O Ir O O Ir O O Ir O O Ir O O Ir O O Ir O O Ir O O Ir O O Ir O O Ir O O Ir O O Ir O O Ir O", "substrate_atoms": 30, "positions_from_the_learned_potential_A": [[2.74, 6.57, 6.67], [0.05, 3.0, 6.69], [2.73, 2.1, 7.21], [0.03, 7.48, 7.21], [1.38, 4.8, 7.72], [4.09, 4.78, 7.72], [0.02, 2.65, 9.06], [2.73, 6.92, 9.05], [0.01, 5.77, 10.33], [2.72, 3.82, 10.33], [4.08, 0.97, 10.28], [1.37, 0.95, 10.29], [2.71, 6.7, 11.76], [0.0, 2.87, 11.76], [2.71, 1.91, 13.11], [0.0, 0.0, 13.11], [1.35, 4.79, 13.11], [4.06, 4.79, 13.11], [0.02, 2.94, 14.38], [2.7, 6.64, 14.41], [0.04, 5.81, 15.87], [2.76, 3.82, 15.96], [4.1, 0.94, 15.92], [1.42, 0.9, 15.89], [2.85, 6.87, 17.05], [0.03, 2.69, 16.91], [2.63, 2.42, 19.35], [0.36, 7.41, 19.11], [5.18, 4.25, 18.56], [3.28, 5.57, 19.01], [1.53, 1.0, 33.65], [2.88, 1.96, 32.64], [2.74, 0.14, 31.8], [1.85, 2.68, 31.19], [0.2, 1.93, 30.37], [3.98, 1.17, 29.51], [1.27, 1.17, 28.93], [2.9, 1.94, 28.08], [2.72, 0.14, 27.24], [1.82, 2.69, 26.64], [0.19, 1.93, 25.8], [3.95, 1.19, 24.99], [1.25, 1.18, 24.33], [2.92, 1.93, 23.51], [2.79, 0.13, 22.74], [2.01, 2.62, 21.88], [0.32, 1.84, 21.11], [4.12, 1.01, 20.17], [3.34, 3.55, 33.65], [4.68, 4.51, 32.64], [4.54, 2.69, 31.8], [3.65, 5.23, 31.19], [2.0, 4.49, 30.37], [0.37, 3.73, 29.51], [3.08, 3.72, 28.93], [4.7, 4.49, 28.08], [4.53, 2.7, 27.24], [3.63, 5.25, 26.64], [1.99, 4.49, 25.8], [0.35, 3.72, 24.98], [3.05, 3.73, 24.36], [4.7, 4.48, 23.54], [4.55, 2.69, 22.73], [3.63, 5.24, 22.1], [2.06, 4.51, 21.17], [0.58, 3.6, 20.18], [5.14, 6.1, 33.65], [1.07, 7.06, 32.64], [0.93, 5.24, 31.8], [0.04, 0.13, 31.19], [3.81, 7.04, 30.37], [2.18, 6.28, 29.51], [4.88, 6.28, 28.93], [1.09, 7.04, 28.08], [0.92, 5.25, 27.24], [0.02, 0.14, 26.64], [3.8, 7.04, 25.81], [2.16, 6.29, 24.99], [4.87, 6.29, 24.36], [1.1, 7.02, 23.51], [0.94, 5.18, 22.76], [0.09, 0.02, 21.94], [3.78, 6.96, 21.18], [2.06, 6.35, 20.4]], "relaxed_positions_A": [[2.74, 6.57, 6.67], [0.05, 3.0, 6.69], [2.73, 2.1, 7.21], [0.03, 7.48, 7.21], [1.38, 4.8, 7.72], [4.09, 4.78, 7.72], [0.02, 2.65, 9.06], [2.73, 6.92, 9.05], [0.01, 5.77, 10.33], [2.72, 3.82, 10.33], [4.08, 0.97, 10.28], [1.37, 0.95, 10.29], [2.71, 6.7, 11.76], [0.0, 2.87, 11.76], [2.71, 1.91, 13.11], [0.0, 0.0, 13.11], [1.35, 4.79, 13.11], [4.06, 4.79, 13.11], [0.04, 2.99, 14.46], [2.76, 6.6, 14.46], [0.09, 5.81, 15.83], [2.78, 3.82, 15.93], [4.13, 0.94, 15.95], [1.43, 0.95, 15.96], [2.88, 6.92, 17.01], [0.06, 2.67, 16.96], [2.59, 2.38, 19.24], [0.33, 7.4, 19.01], [5.21, 4.32, 18.54], [3.15, 5.48, 18.94], [1.47, 1.02, 33.63], [2.82, 1.98, 32.63], [2.68, 0.16, 31.78], [1.79, 2.7, 31.18], [0.14, 1.95, 30.35], [3.92, 1.19, 29.5], [1.21, 1.19, 28.91], [2.84, 1.96, 28.06], [2.67, 0.16, 27.23], [1.77, 2.71, 26.62], [0.14, 1.94, 25.78], [3.92, 1.19, 24.96], [1.21, 1.18, 24.33], [2.86, 1.95, 23.5], [2.73, 0.15, 22.72], [1.94, 2.63, 21.93], [0.3, 1.83, 21.1], [4.08, 1.02, 20.18], [3.28, 3.57, 33.63], [4.62, 4.53, 32.63], [4.48, 2.71, 31.78], [3.59, 5.25, 31.18], [1.95, 4.5, 30.35], [0.31, 3.74, 29.5], [3.02, 3.74, 28.91], [4.65, 4.51, 28.06], [4.47, 2.71, 27.23], [3.57, 5.26, 26.62], [1.94, 4.5, 25.79], [0.32, 3.73, 24.95], [3.01, 3.73, 24.36], [4.64, 4.49, 23.53], [4.49, 2.71, 22.71], [3.59, 5.23, 22.1], [2.03, 4.49, 21.19], [0.51, 3.62, 20.2], [5.08, 6.12, 33.63], [1.01, 7.08, 32.63], [0.87, 5.26, 31.78], [-0.02, 0.15, 31.18], [3.75, 7.06, 30.35], [2.12, 6.3, 29.5], [4.82, 6.29, 28.91], [1.04, 7.06, 28.06], [0.86, 5.27, 27.23], [-0.04, 0.16, 26.62], [3.75, 7.06, 25.79], [2.12, 6.29, 24.96], [4.83, 6.3, 24.36], [1.05, 7.04, 23.5], [0.86, 5.2, 22.74], [0.06, 0.04, 21.96], [3.78, 6.95, 21.19], [2.04, 6.34, 20.39]], "largest_force_eV_per_A": 0.11}, "notes_on_the_results": {"warnings": ["The joined cell has rearranged, moving an atom of Ru in LaRu₂ by 1.6 Å, and another search could end elsewhere.", "The crystals have begun to react or mix, and the values include that. These atoms have lost at least half of their shortest bonds to their own crystal, and are bonded to the other: 2 Ru of LaRu₂ (from Ru to O)."]}, "run_times": ["structure search with the learned potential PET-MAD and D3 (84 atoms): 271 s on 16 vCPUs (AMD EPYC).", "r²SCAN+rVV10 relaxation of a slab in our DFT code, 7 runs (30 to 84 atoms): 90 to 493 s each on 16 vCPUs (AMD EPYC).", "r²SCAN+rVV10 single point of a slab in our DFT code, 7 runs (30 to 84 atoms): 39 to 188 s each on 16 vCPUs (AMD EPYC)."]}